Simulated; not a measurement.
{"formula": "Sr2Hf3O8", "space_group": "C2/m", "property": "orbital make-up of the electronic states", "method": {"name": "r²SCAN, with Löwdin's projections of the states", "program": "our DFT code", "known_error": "In our tests on 61 crystals, our DFT code and VASP agreed within 0.05 eV on a centre and 1 point on a share nine times in ten, but another choice of orbitals often changes a share by 10 to 60% of itself, and typically moves a centre by 0.1 eV, or by 0.3 for an early metal's d and 0.7 for a metal's p."}, "notes": ["Our DFT code projects the states on free atoms' orbitals, made orthogonal by Löwdin's method, and our own script averages over energy, so counts and shares are approximate.", "A shell's centre is the mean energy of the middle 80% of its filled states, over all its element's atoms, and its marks are the means around their 10% and 90% points. Its count includes its share of the bonds, so a formally empty shell has one too.", "What a shell has below the lowest energy that is counted, as in the 2s bands of N, O and F, is left out, so its count can be short.", "Energies are from the valence-band top, and states are counted down to −12 eV. A shell may have gaps between its marks, so its centre is a mean and needn't be a level. Weight in a distant band can pull a mark far out, and the centre too.", "The shares of the highest filled and the lowest empty state are means over any states that are degenerate with them. Those within 0.3 eV can differ, since a flatter band nearby can outweigh that state.", "The rest of the states lies in shells that aren't named, such as most elements' outer s, or in no orbital, as between the atoms. Most metals' empty p shells aren't projected on, so their neighbours' counts and shares take in part of that weight.", "The empty d shell of Sr is projected on for the shares, and not for the counts.", "The d shell of Sr is wide enough to take in part of the neighbours' states, so its weight in the filled states can be too high.", "These states are calculated without spin–orbit coupling, which would split Hf 5d.", "The remaining notes are on the crystal's structure and ground state.", "The gap in r²SCAN is typically 20 to 30% too narrow, by our tests."], "structure": {"cell": {"a": 11.859, "b": 6.515, "c": 5.451, "beta": 110.71}, "sites": [["Sr", "4i", 0.2798, 0, 0.8409], ["Hf", "2a", 0, 0, 0], ["Hf", "4h", 0, 0.2629, 0.5], ["O", "4i", 0.0961, 0, 0.4071], ["O", "4i", 0.3969, 0, 0.5445], ["O", "8j", 0.1027, 0.2169, 0.8912]], "relaxed_in": "r²SCAN", "starting_structure": "a calculated one from the Alexandria database"}, "values": {"filled_shells": {"Hf 5d": {"electrons_per_atom": 1.7, "centre_eV": -2.61, "lower_mark_eV": -3.5, "upper_mark_eV": -1.3}, "O 2p": {"electrons_per_atom": 5.0, "centre_eV": -1.62, "lower_mark_eV": -3.2, "upper_mark_eV": -0.3}}, "shares_within_0.3_eV_of_the_valence_band_top_percent": {"O 2p": 95, "Sr 4d": 2, "Hf 5d": 1, "the rest": 3}, "shares_within_0.3_eV_of_the_conduction_band_bottom_percent": {"Hf 5d": 70, "O 2p": 12, "Sr 4d": 6, "the rest": 12}, "shares_of_the_highest_filled_state_percent": {"O 2p": 96, "Sr 4d": 1, "the rest": 2}, "shares_of_the_lowest_empty_state_percent": {"Hf 5d": 77, "O 2p": 12, "Sr 4d": 8, "the rest": 2}}, "ground_state": {"method": "r²SCAN", "program": "our DFT code", "energy_above_hull_meV_per_atom": 69, "magnetic_order": "none"}, "run_times": {"this_property": ["Our DFT code, r²SCAN single point with density of states, 2 runs (13 atoms, 5×5×5 k-mesh, 1,100-point k-mesh for the density of states): 28 to 30 s each on 16 vCPUs (AMD EPYC).", "Of these, the runs added for the analysis of the shells (methods run: r²SCAN) used 7.5 vCPU-minutes.", "Of these, the runs added for the analysis of the band edges (methods run: r²SCAN) used 8.0 vCPU-minutes.", "A calculation may also rest on runs that weren't added for it."]}}